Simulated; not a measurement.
{"formula": "AgIrF6", "space_group": "C2/m", "property": "Mössbauer parameters", "of": {"nucleus": "193Ir"}, "method": {"name": "r²SCAN", "program": "dft", "known_error": "These runs use the DFT code's usual PAW data, as the ground state did."}, "notes": ["The hyperfine field rests on the calculated magnetic order, leaves out its orbital and dipolar parts, which can be as large, and isn't given as a value. It has hardly been tested at this nucleus, and may be several times off.", "Spin–orbit coupling is left out, which can move the gradients at and beside Ir. In our tests it moved some heavy elements' by next to nothing, and Bi's in Bi₂Se₃ by over half.", "The gradients are those of the magnetic state, whose order, uneven filling of the orbitals or slight distortion can give a site a gradient or an asymmetry that the structure's symmetry forbids.", "The gradient at Ir depends on how its open d shell is filled, which spin–orbit coupling, left out here, can change. In our tests on four salts of Fe with nearly degenerate d orbitals, the splittings were mostly 1.6 to 3 times too large.", "The remaining notes are on the crystal's structure and ground state.", "The magnetic orders were compared without spin–orbit coupling, which is strong on Ir, and can change which is lowest.", "r²SCAN can choose the wrong magnetic order, or give one to a crystal that really has none."], "caution": "The crystal's structure or ground state is in some doubt; see the notes after the results.", "values": {"sites": {"Ir": {"isomer_shift_mm_per_s": -0.72, "quadrupole_splitting_mm_per_s": 5.61, "Vzz_1e21_V_per_m2": 35.6, "asymmetry": 0.35, "Vzz_axis": "at 14° to its shortest bond (to F)", "contact_hyperfine_field_T": null}}}, "structure": {"cell": {"a": 8.122, "b": 6.071, "c": 5.397, "beta": 115.39}, "sites": [["Ag", "2a", 0, 0, 0], ["Ir", "2d", 0, 0.5, 0.5], ["F", "4i", 0.2642, 0, 0.4788], ["F", "8j", 0.0803, 0.2794, 0.7806]], "relaxed_in": "r²SCAN", "starting_structure": "a calculated one from the Alexandria database"}, "ground_state": {"method": "r²SCAN", "program": "dft", "energy_above_hull_meV_per_atom": 12, "magnetic_order": "antiferromagnetic"}, "notes_on_the_results": {"notes": ["The parameters are for atoms at rest. Velocities are for the γ ray of 73 keV. The splitting has the sign of eQVzz, for the ground level's tabulated quadrupole moment Q of +751 mb (Stone, IAEA, INDC(NDS)-0833, 2021).", "At Ir the calculation gives a contact hyperfine field of size 75.0 T.", "By Löwdin's projections in the DFT code, Ir's d orbitals hold 6.44 electrons, and dxy + dx²−y² − (dxz + dyz)/2 − dz² is +0.55, with z along the axis of Vzz. These counts move charge from anions to cations, so they compare only between sites with like neighbours, and to about 0.03 electron. A positive imbalance makes Vzz more positive, but uneven p orbitals, which aren't counted, often outweigh it.", "The isomer shift is against Ir metal, from the density at the nucleus by a straight line that is fitted to the measured shifts of 7 sites. So few sites make the known error itself unsure, and five of them are complex ions, which we calculated in salts of our own choice.", "The remaining notes are on the crystal's structure and ground state.", "The crystal lies 12 meV per atom above another structure of this formula, one from OQMD in space group R-3.", "Without a U, the gap in r²SCAN of a compound with moments on an open d shell can be several times too narrow."]}, "run_times": {"this_property": ["r²SCAN single point with electric field gradients (16 atoms, 144 k-points, spin-polarised): 70 s on 4 vCPUs (Intel Xeon).", "r²SCAN single point (16 atoms, 144 k-points, spin-polarised): 30 s on 16 vCPUs (AMD EPYC).", "Together these used 13 vCPU-minutes."]}}